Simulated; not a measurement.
{"formula": "Sr4RuNbO8", "space_group": "Cmmm", "property": "effective masses", "method": {"name": "r²SCAN without spin–orbit coupling or phonons, as the bare bands' conductivity masses, averaged over each edge's carriers at 300 K", "program": "The DFT code and BoltzTraP2 26.3.1", "known_error": "We have no test on magnets or on bands as narrow as its electrons', whose masses depend strongly on the functional, and whose real carriers often hop as small polarons."}, "notes": ["A carrier's mass is the harmonic mean over directions.", "The distance to the next band is the least at one k-point, among the states within 0.1 eV of the edge.", "The moments are held in their order, which a real crystal may have lost at 300 K. Another order, even of nearly the same energy, can halve or double a heavy mass.", "Values are capped at 50 mₑ. A heavier mass is only rough, and the interpolation's noise can make it far too light.", "The remaining notes are on the crystal's structure and ground state.", "r²SCAN can choose the wrong magnetic order, or give one to a crystal that really has none."], "caution": "Some of these results are doubtful; see the notes after them.", "structure": {"cell": {"a": 5.64, "b": 12.631, "c": 5.565}, "sites": [["Sr", "4i", 0, 0.3532, 0], ["Sr", "4j", 0, 0.1437, 0.5], ["Ru", "2a", 0, 0, 0], ["Nb", "2c", 0.5, 0, 0.5], ["O", "4i", 0, 0.163, 0], ["O", "4j", 0, 0.3387, 0.5], ["O", "8o", 0.2545, 0, 0.2529]], "relaxed_in": "r²SCAN", "starting_structure": "a calculated one, made by putting other elements into a structure from the Materials Project or the Crystallography Open Database and relaxing it with the learned potential PET-OMat"}, "values": {"electron_mass_mₑ": 6.3, "electron_masses_by_direction_mₑ": {"along a": 4.2, "along c": 4.4, "along b": "over 50"}, "electron_density_of_states_mass_mₑ": 5.9, "effective_density_of_conduction_states_at_300_K_per_cm3": 3.6e+20, "distance_to_the_next_conduction_band_of_its_spin_eV": 1.34, "hole_mass_mₑ": 1.9, "hole_masses_by_direction_mₑ": {"along c": 1.2, "along a": 1.3, "along b": "over 50"}, "hole_density_of_states_mass_mₑ": 2.6, "effective_density_of_valence_states_at_300_K_per_cm3": 1.1e+20, "distance_to_the_next_valence_band_of_its_spin_eV": 0.24}, "ground_state": {"method": "r²SCAN", "program": "dft", "energy_above_hull_meV_per_atom": 13, "magnetic_order": "antiferromagnetic"}, "notes_on_the_results": {"notes": ["Electrons: 4.15 mₑ along a, 4.38 along c and 250 along b, with a harmonic mean of 6.34. Their density-of-states mass, with all bands and valleys, is 5.94 mₑ. At the edge's own wavevector, the next band of its spin lies 1.38 eV higher. Among the states within 0.1 eV of the edge, that vertical distance falls to about 1.34 eV.", "Holes: 1.19 mₑ along c, 1.29 along a and 21000 along b, with a harmonic mean of 1.86. Their density-of-states mass, with all bands and valleys, is 2.64 mₑ. At the edge's own wavevector, the next band of its spin lies 0.36 eV lower. Among the states within 0.1 eV of the edge, that vertical distance falls to about 0.24 eV.", "The gap of these bands, 0.14 eV, is well under HSE06's, 1.51, but HSE06 can overstate the gaps of such compounds, so either may be the nearer.", "The real crystal may be a metal, without these band edges.", "The magnetic cell is twice as large as the crystal's primitive cell. That folds the bands, so the next band can be the same one, brought from another wavevector.", "The remaining notes are on the crystal's structure and ground state.", "Without a U, the gap in r²SCAN of a compound with moments on an open d shell can be several times too narrow.", "The ground state leaves out spin–orbit coupling, which is strong on Ru, and can change or remove the moments, and with them the order and any gap."]}, "run_times": {"this_property": ["r²SCAN single point with band energies, 6 runs (28 atoms, 252 k-points, spin-polarised): from 38 s (bands at 1 k-point) to 91 s (bands at 320 k-points) on 16 vCPUs (AMD EPYC), summing to 6.3 min.", "BoltzTraP2, band interpolation and Boltzmann transport (28 atoms, 8 bands, 366 irreducible k-points): 5 s on 4 vCPUs (AMD EPYC).", "Together these used 1.7 vCPU-hours."]}}